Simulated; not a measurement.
{"formula": "RhGe", "space_group": "Pnma", "property": "an error bar on a formation energy", "method": {"name": "BEEF-vdW's ensemble, starting from the crystal as relaxed in r²SCAN", "program": "VASP 6.6.1", "settings": {"compare": "elements"}, "run_in": "BEEF-vdW", "as_run": ["Energies in BEEF-vdW, by VASP. Each spread is one standard deviation over its ensemble of functionals, with the structures and densities held.", "The crystal was relaxed again in BEEF-vdW, without spin, as its ground state had no moments, and its volume grew by 3.6%."], "by_quantity": ["formation energy: BEEF-vdW, with its ensemble's spread"], "in_general": "The crystal, its elements and competing phases are relaxed in BEEF-vdW, which has an ensemble of variants (Wellendorff et al., 2012). All variants are GGAs with the same dispersion, so their spread misses shared errors. Of our 124 nonmagnetic compounds, 65% had a measured enthalpy within one spread. BEEF-vdW's formation enthalpies averaged 0.18 eV per atom too shallow for insulators, 0.12 for carbides, nitrides and borides, and about right for intermetallics. VASP gives the energies, their parts, forces and stresses, and ASE makes the ensemble's members from the parts. Our own scripts step the structures to their minima, take differences between phases, and work out the members' spread and shares."}, "notes": ["Energies in BEEF-vdW, by VASP. Each spread is one standard deviation over its ensemble of functionals, with the structures and densities held.", "It wasn't set against any competing phase."], "structure": {"cell": {"a": 5.654, "b": 3.334, "c": 6.412}, "sites": [["Rh", "4c", 0.0043, 0.25, 0.204], ["Ge", "4c", 0.1925, 0.25, 0.5664]], "relaxed_in": "r²SCAN", "starting_structure": "a measured one from the Crystallography Open Database"}, "values": {"formation_energy_in_BEEF-vdW_in_eV_per_atom": -0.5, "spread_of_the_formation_energy_over_BEEF-vdW's_ensemble_in_eV_per_atom": 0.114}, "notes_on_the_results": {"notes": ["The crystal was relaxed again in BEEF-vdW, without spin, as its ground state had no moments, and its volume grew by 3.6%.", "Formation energy: −0.500 eV per atom, with a spread of 0.114, from fcc Rh (space group Fm-3m) and Ge (space group Fd-3m)."], "on_the_method": {"uncertainty_of_the_calculation": {"formation energy": "0.11 eV per atom"}}}, "run_times": {"this_calculation": ["VASP, BEEF-vdW single point, 2 runs (8 atoms): 29 s (54 k-points, light settings) and 2.3 min (360 k-points) on 16 vCPUs (AMD EPYC).", "The learned potential PET-OMat, finite-difference Hessian to precondition DFT's relaxation (8 atoms): 7 s on 4 vCPUs (AMD EPYC).", "VASP, BEEF-vdW relaxation (8 atoms, 168 k-points, 6 steps): 6.7 min on 16 vCPUs (AMD EPYC).", "VASP, BEEF-vdW single point with its error ensemble, 3 runs: from 20 s (2 atoms, 13×13×13 k-mesh) to 79 s (8 atoms, 360 k-points) on 16 vCPUs, summing to 2.1 min.", "Together these used 3.1 vCPU-hours."]}}